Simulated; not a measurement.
{"material": "amorphous Sb₂₃Ge₂₁Te₅₆", "nominal_atomic_percent": {"Ge": 21.0, "Sb": 23.0, "Te": 56.0}, "how_its_cells_were_made": "A learned potential (a NEP) cooled 6 melts of about 100 atoms (starting temperature 1200 K) at 0.7 to 6.3 K/ps, under 0.3 GPa, and another, PET-MAD, annealed them. VASP, in r²SCAN+rVV10 without spin, then relaxed each glass's atoms and volume at 0 K. The melts were cooled under a load, which was chosen to bring six trial glasses near their measured densities. So fast a quench leaves more disorder than a real glass has, and the composition may really crystallise or unmix.", "cell": "Number 4 of 6. One cell's values scatter about the glass's.", "atoms_in_the_cell": {"Ge": 22, "Sb": 24, "Te": 58}, "structure": {"method": "A learned potential's quench, last relaxed in r²SCAN+rVV10 by our DFT code.", "cubic_cell_side_angstrom": 15.24, "positions_angstrom": {"Ge": [[9.06, 8.06, 1.99], [3.23, 10.95, 10.56], [13.19, 2.61, 12.83], [0.03, 12.56, 11.21], [15.18, 4.42, 0.58], [10.93, 12.87, 7.03], [12.23, 1.9, 1.65], [2.14, 2.81, 12.95], [2.86, 12.44, 2.72], [7.9, 3.87, 1.19], [7.82, 11.92, 1.79], [7.99, 10.91, 5.72], [11.35, 12.0, 11.4], [9.02, 0.5, 2.37], [10.99, 4.45, 10.68], [5.95, 10.25, 2.31], [3.67, 13.8, 5.98], [15.11, 6.39, 7.72], [8.21, 2.13, 5.95], [13.12, 9.65, 13.11], [8.78, 9.46, 13.86], [14.37, 15.16, 8.62]], "Sb": [[8.63, 7.09, 8.37], [3.24, 5.55, 12.75], [1.04, 0.11, 5.2], [5.88, 8.24, 11.95], [9.46, 2.22, 11.22], [12.8, 7.62, 1.27], [6.55, 4.33, 5.13], [4.76, 9.24, 5.11], [2.8, 5.79, 5.36], [12.06, 7.19, 6.25], [2.98, 0.1, 9.99], [9.75, 1.82, 8.34], [5.77, 11.9, 10.45], [3.97, 4.37, 1.47], [10.09, 13.68, 14.49], [0.65, 5.97, 11.39], [7.35, 14.72, 5.96], [14.74, 9.96, 4.12], [5.95, 2.23, 13.25], [1.1, 8.93, 0.21], [2.91, 14.06, 14.0], [13.1, 9.4, 8.91], [12.08, 0.3, 5.24], [4.01, 7.51, 7.41]], "Te": [[11.53, 14.49, 2.09], [4.0, 3.31, 6.04], [6.79, 8.49, 0.45], [6.01, 10.86, 13.08], [11.58, 8.55, 3.82], [4.57, 14.26, 3.46], [10.04, 5.25, 6.67], [3.84, 1.73, 15.06], [13.0, 12.71, 13.31], [14.34, 11.33, 1.5], [12.54, 1.88, 7.73], [6.53, 9.29, 9.46], [12.89, 4.92, 2.02], [15.01, 3.25, 11.0], [13.14, 6.56, 9.49], [3.15, 8.19, 11.3], [9.63, 2.12, 0.22], [0.68, 13.59, 1.76], [1.97, 11.55, 12.89], [5.13, 0.37, 7.46], [0.46, 8.9, 7.21], [6.62, 4.85, 14.36], [8.97, 14.33, 8.33], [14.48, 7.22, 13.99], [4.16, 2.91, 11.05], [1.54, 3.57, 2.67], [14.11, 5.39, 5.53], [3.94, 11.15, 0.77], [14.16, 1.73, 3.95], [10.02, 11.05, 0.47], [5.54, 11.67, 6.66], [9.04, 13.02, 11.88], [8.83, 6.03, 10.98], [1.0, 1.7, 7.51], [4.84, 6.4, 3.53], [7.54, 8.46, 5.06], [9.62, 10.67, 7.73], [6.18, 5.66, 7.98], [1.85, 5.12, 8.88], [8.89, 5.51, 2.93], [0.66, 7.75, 2.76], [10.35, 7.33, 14.92], [10.32, 2.44, 4.33], [12.57, 12.7, 9.18], [1.09, 0.18, 12.25], [9.23, 12.47, 4.03], [14.4, 13.57, 6.32], [2.03, 11.21, 4.86], [7.4, 14.14, 0.42], [4.93, 14.42, 11.99], [1.96, 12.69, 8.98], [14.35, 1.76, 15.05], [3.12, 6.85, 0.04], [11.68, 0.65, 11.88], [6.26, 2.46, 2.75], [11.0, 9.37, 11.25], [14.94, 9.76, 11.02], [11.74, 4.66, 13.29]]}}, "density": {"method": "The volume that VASP's r²SCAN+rVV10 gave after the learned potential's quench.", "known_error": "It was about 4% under the measured density in 32 chalcogenide glasses and films.", "g_per_cm3": 5.59}, "thermal_conductivity": {"method": "Calculated by the harmonic theory of Allen and Feldman, in r²SCAN+rVV10 without spin, by our plane-wave PAW DFT code. That relaxed the cell's atoms again at its volume, to 0.003 eV/Å, and found its force constants by perturbation theory, at 300 eV and Γ. They were interpolated to 4×4×4 wavevectors. The long-ranged forces of the Born charges are left out in this cell, where the filled and empty levels at that k-point, which may be a defect's, lie within 0.5 eV, and the levels there are smeared by 0.05 eV. A mode's diffusivity sums its couplings to the others by the heat flux, and we gave that sum's delta function a Gaussian's standard deviation of 0.27 meV, which is four spacings of the lower half of the modes. The modes have Bose–Einstein statistics, and the structure is frozen at every temperature. Anharmonicity, the long free paths of sound waves, any electrons' heat and a film's interfaces are left out.", "known_error": "It usually reads low, and it failed its check on changes. For about 35 chalcogenide glasses and films at room temperature, it gave a median of about 0.75 of the measured value, and 0.6 to 1.15 for eight in ten. Most bulk selenides read about 0.7, as did Ge₂Sb₂Te₅, the best-measured film, while one laboratory's films and two Te-rich glasses mostly read high. It followed the changes among bulk Ge–Ga–Se glasses, but among like tellurides it did worse than assuming none. Other temperatures are unchecked, and many such glasses soften or crystallise below 600 K.", "at_300_k_w_per_m_k": 0.147, "along_x_y_and_z_at_300_k_w_per_m_k": [0.14, 0.154, 0.145], "by_temperature_w_per_m_k": {"100 K": 0.137, "150 K": 0.143, "200 K": 0.145, "250 K": 0.146, "300 K": 0.147, "400 K": 0.147, "500 K": 0.147, "600 K": 0.147}}, "notes_on_the_results": {"remarks": ["5 of the 6 melts showed Bragg peaks at first, and ended amorphous only when cooled again, faster."]}, "run_times": ["r²SCAN+rVV10 relaxation, perturbation theory and Allen–Feldman sums in our DFT code (104 atoms): 3,149 s on 16 vCPUs (AMD EPYC)."]}